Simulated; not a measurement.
{"formula": "PdTeICl", "space_group": "P-1", "property": "electric field gradients and quadrupole couplings", "method": {"name": "r²SCAN+rVV10", "program": "dft", "known_error": "In our tests on 74 crystals, 83 quadrupole couplings of various elements lay typically 10% from the measured ones, and within 25% four times in five, though small ones can be far off."}, "notes": ["The gradients are for atoms at rest. Vzz is the tensor's principal value of largest size. A coupling is the size of eQVzz/h, for the isotope's tabulated quadrupole moment Q (Stone, IAEA, INDC(NDS)-0833, 2021).", "Spin–orbit coupling is left out, which can move the gradients at and beside Te and I. In our tests it moved some heavy elements' by next to nothing, and Bi's in Bi₂Se₃ by over half."], "caution": "Some of these results are doubtful; see the notes after them.", "structure": {"cell": {"a": 4.097, "b": 7.017, "c": 8.082, "alpha": 71.49, "beta": 84.06, "gamma": 85.8}, "sites": [["Pd", "2i", 0.2456, 0.252, 0.489], ["Te", "2i", 0.3105, 0.9841, 0.3274], ["I", "2i", 0.1815, 0.4803, 0.7116], ["Cl", "2i", 0.3114, 0.8249, 0.9246]], "relaxed_in": "r²SCAN+rVV10", "starting_structure": "a calculated one, made by putting other elements into a structure from the Materials Project or the Crystallography Open Database and relaxing it with the learned potential PET-OMat"}, "values": {"sites": {"Pd": {"Vzz_1e21_V_per_m2": null}, "Te": {"Vzz_1e21_V_per_m2": 58.9, "asymmetry": 0.26}, "I": {"Vzz_1e21_V_per_m2": -26.5, "asymmetry": 0.52, "isotope": "127I", "quadrupole_coupling_size_MHz": 441, "highest_NQR_line_MHz": 126}, "Cl": {"Vzz_1e21_V_per_m2": 21.0, "asymmetry": 0.17, "Vzz_axis": "towards a neighbouring Te", "isotope": "35Cl", "quadrupole_coupling_size_MHz": 41.5, "highest_NQR_line_MHz": 20.9}}}, "ground_state": {"method": "r²SCAN+rVV10", "program": "dft", "energy_above_hull_meV_per_atom": 15, "magnetic_order": "none"}, "notes_on_the_results": {"notes": ["In 10²¹ V/m², Vzz comes out as +1.8 (asymmetry 0.86) at Pd. That isn't given as a value, since it's what is left of large parts that cancel, on which our codes have disagreed.", "By Löwdin's projections, Cl's p orbital along the axis of Vzz holds 1.54 electrons, and the two across it 1.93 each on average. These counts move charge from anions to cations, so they compare only between sites with like neighbours, and to about 0.03 electron. In our tests such counts followed large changes of a gradient, but not always those of about 10%.", "Where the asymmetry is near 1, Vzz's sign and axis say little.", "The remaining notes are on the crystal's structure and ground state.", "In our tests on compounds of Rh, Ir, Pd, Pt or Au with oxygen or a halogen, so narrow a gap in r²SCAN+rVV10 was typically 45 to 65% narrower than HSE06's, which may itself be too wide."]}, "run_times": {"this_property": ["r²SCAN+rVV10 single point with electric field gradients (8 atoms, 192 k-points): 10 s on 16 vCPUs (Intel Xeon).", "r²SCAN+rVV10 single point (8 atoms, 192 k-points): 12 s on 16 vCPUs (Intel Xeon).", "Together these used 5.9 vCPU-minutes."]}}